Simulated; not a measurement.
{"formula": "Ta7V6", "space_group": "R-3m", "property": "Bader charges", "method": {"name": "r²SCAN, with Bader's analysis of the density", "program": "our DFT code", "known_error": "In our tests on over 100 crystals, our DFT code's and VASP's mean charges of an element differed by 0.01 e in the median, and by about 0.3 e at most, in perchlorates, where our DFT code's match a calculation with all the electrons."}, "notes": ["Sites are numbered by element in the order of the structure's list, and are given only where an element's atoms differ by 0.05 e or more.", "A Bader charge is not an oxidation state: in a salt it's usually smaller, and in an alloy it also counts how the atoms share the space.", "Our own script averages the atoms' charges, and gives any maximum of the density on a bond between two like atoms of a non-metal or metalloid to those atoms.", "Electrons between the atoms, as in an electride, count as an atom's unless the density has a maximum there.", "The values leave out spin–orbit coupling."], "values": {"mean_charges_e": {"Ta": -0.04, "V": 0.04}, "charges_of_unlike_sites_e": {"Ta1": -0.93, "Ta2": 0.11, "Ta3": 0.39, "Ta4": -0.17}, "mean_basin_volumes_Å3": {"Ta": 18.5, "V": 13.0}}, "structure": {"cell": {"a": 5.056, "c": 28.184}, "sites": [["Ta", "3a", 0, 0, 0], ["Ta", "6c", 0, 0, 0.1674], ["Ta", "6c", 0, 0, 0.352], ["Ta", "6c", 0, 0, 0.4548], ["V", "18h", 0.1637, 0.8363, 0.7429]], "relaxed_in": "r²SCAN", "starting_structure": "a calculated one from the Open Quantum Materials Database"}, "ground_state": {"method": "r²SCAN", "program": "our DFT code", "energy_above_hull_meV_per_atom": 38, "magnetic_order": "none"}, "run_times": {"this_property": ["Our DFT code, r²SCAN single point with Bader charges (13 atoms, 500 k-points): 1.8 min on 4 vCPUs (AMD EPYC)."]}}